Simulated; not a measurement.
{"formula": "Cs2NbBr6", "space_group": "Fm-3m", "property": "orbital make-up of the electronic states", "method": {"name": "r²SCAN+rVV10, with Löwdin's projections of the states", "program": "our DFT code", "known_error": "In our tests on 61 crystals, our DFT code and VASP agreed within 0.05 eV on a centre and 1 point on a share nine times in ten, but another choice of orbitals often changes a share by 10 to 60% of itself, and typically moves a centre by 0.1 eV, or by 0.3 for an early metal's d and 0.7 for a metal's p."}, "notes": ["Our DFT code projects the states on free atoms' orbitals, made orthogonal by Löwdin's method, and our own script averages over energy, so counts and shares are approximate.", "A shell's centre is the mean energy of the middle 80% of its filled states, over all its element's atoms, and its marks are the means around their 10% and 90% points. Its count includes its share of the bonds, so a formally empty shell has one too.", "Energies are from the valence-band top, and states are counted down to −17 eV. A shell may have gaps between its marks, so its centre is a mean and needn't be a level. Weight in a distant band can pull a mark far out, and the centre too.", "The shares of the highest filled and the lowest empty state are means over any states that are degenerate with them. Those within 0.3 eV can differ, since a flatter band nearby can outweigh that state.", "The rest of the states lies in shells that aren't named, such as most elements' outer s, or in no orbital, as between the atoms. Most metals' empty p shells aren't projected on, so their neighbours' counts and shares take in part of that weight.", "The empty d shell of Cs isn't projected on, so the other atoms' shares take in part of that weight.", "These states are calculated without spin–orbit coupling, which would split Br 4p and Cs 5p.", "The remaining notes are on the crystal's structure and ground state.", "Without a U, the gap in r²SCAN+rVV10 of a compound with moments on an open d shell can be several times too narrow.", "r²SCAN+rVV10 can choose the wrong magnetic order, or give one to a crystal that really has none."], "caution": "The crystal's structure or ground state is in some doubt; see the notes after the results.", "values": {"filled_shells": {"Cs 5p": {"electrons_per_atom": 6.0, "centre_eV": -8.17, "lower_mark_eV": -8.3, "upper_mark_eV": -8.0}, "Nb 4d": {"electrons_per_atom": 3.7, "centre_eV": null, "lower_mark_eV": null, "upper_mark_eV": -0.1}, "Br 4p": {"electrons_per_atom": 5.4, "centre_eV": -3.1, "lower_mark_eV": -4.5, "upper_mark_eV": -2.0}}, "shares_within_0.3_eV_of_the_valence_band_top_percent": {"Nb 4d": 68, "Br 4p": 28, "the rest": 4}, "shares_within_0.3_eV_of_the_conduction_band_bottom_percent": {"Nb 4d": 72, "Br 4p": 24, "the rest": 4}, "shares_of_the_highest_filled_state_percent": {"Nb 4d": 67, "Br 4p": 30, "the rest": 4}, "shares_of_the_lowest_empty_state_percent": {"Nb 4d": 74, "Br 4p": 23, "the rest": 4}, "other_spins_edge_below_the_valence_band_top_eV": 1.68, "other_spins_edge_above_the_conduction_band_bottom_eV": 0.47, "top_and_bottom_have_opposite_spins": false}, "structure": {"cell": {"a": 10.69}, "sites": [["Cs", "8c", 0.25, 0.25, 0.25], ["Nb", "4a", 0, 0, 0], ["Br", "24e", 0.2417, 0, 0]], "relaxed_in": "r²SCAN+rVV10", "starting_structure": "a calculated one, made by putting other elements into a structure from the Materials Project or the Crystallography Open Database and relaxing it with the learned potential PET-OMat"}, "ground_state": {"method": "r²SCAN+rVV10", "program": "our DFT code", "energy_above_hull_meV_per_atom": 0, "magnetic_order": "ferromagnetic"}, "notes_on_the_results": {"notes": ["Part of Nb 4d lies far down, among the s bands, which pull its lower mark down to −9.1 eV, and can pull its centre too, which comes out at −3.67 eV, so neither is given as a value.", "The highest energy at which Cs 5p holds most of the states is −8.04 eV, and the next band begins 2.65 eV above that.", "The remaining notes are on the crystal's structure and ground state.", "A distortion to a lower symmetry strains the crystal by up to 0.6% and shifts atoms by up to 0.01 Å, which is averaged out in the structure that is given."]}, "run_times": {"this_property": ["Our DFT code, r²SCAN+rVV10 single point with density of states (9 atoms, 5×5×5 k-mesh, 9×9×9 k-mesh for the density of states, spin-polarised): 38 s on 16 vCPUs (Intel Xeon)."]}}